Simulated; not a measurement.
{"formula": "Ca6Sn2NCl", "space_group": "Fm-3m", "property": "refractive index and optical absorption", "method": {"name": "r²SCAN+rVV10 by independent particles, moved to HSE06's gap, without excitons, local fields, phonons or spin–orbit coupling", "program": "dft", "known_error": "In our tests on 54 crystals with direct gaps over 1.2 eV, it missed the refractive index measured below the gap by 3% on average, while Abbe numbers were about a quarter too high, and absorption near the edge was often only half the measured."}, "notes": ["The remaining notes are on the crystal's structure and ground state.", "The ground state's two gaps alone don't show whether spin–orbit coupling has inverted the bands.", "With spin–orbit coupling a gap in r²SCAN+rVV10 is usually too narrow, unless the bands are inverted, so it needn't be nearer the real one than the gap without."], "caution": "Some of these results are doubtful; see the notes after them.", "structure": {"cell": {"a": 10.089}, "sites": [["Ca", "24e", 0.2319, 0, 0], ["Sn", "8c", 0.25, 0.25, 0.25], ["N", "4a", 0, 0, 0], ["Cl", "4b", 0.5, 0.5, 0.5]], "relaxed_in": "r²SCAN+rVV10", "starting_structure": "a calculated one from the Alexandria database"}, "values": {"refractive_index_at_long_wavelengths": 3.81, "electronic_permittivity": 14.6, "refractive_index_at_589_nm": 3.79, "abbe_number": null, "onset_of_direct_absorption_at_1_per_μm_eV": 0.51, "onset_above_band_gap_eV": 0.01, "onset_of_direct_absorption_at_10_per_μm_eV": 1.14, "direct_absorption_at_589_nm_per_μm": 31, "efficiency_of_an_ideal_solar_cell_0.5_μm_thick_by_direct_absorption_percent": 15.0}, "ground_state": {"method": "r²SCAN+rVV10", "program": "dft", "energy_above_hull_meV_per_atom": 7, "magnetic_order": "none"}, "notes_on_the_results": {"notes": ["Every transition is moved up by 0.21 eV, which makes the least direct gap 0.50 eV, as in HSE06. That is also its band gap.", "The transition across r²SCAN+rVV10's least direct gap, at Γ, is allowed: its Kane energy 2|p|²/m is 4.04 eV, as a mean over polarisations. Several states lie at each end, and the Kane energy is summed over those at one end.", "Up to 8 eV, the mean ε₂, smoothed by 0.1 eV, has peaks of 14 at 2.3 eV, 14 at 3.6 eV, 4.2 at 6.0 eV and 2.8 at 7.7 eV.", "Light of 589 nm lies above the direct gap, so the index there is the real part of a complex one, which we haven't tested and which can change fast with the wavelength. The index doesn't rise from 656 nm to 486, where it is 3.68 and 2.71, so it has no Abbe number.", "Sunlight (AM1.5G) offers 66.6 mA/cm² above the band gap of 0.50 eV, of which a film 500 nm thick on a mirror, with no reflection at its front, absorbs 66.0. With only the radiative loss of a perfect absorber with that gap, a film's efficiency would be 15.0%.", "Spin–orbit coupling, which is left out, narrows the least direct gap by 0.13 eV, and may move the onsets by as much.", "The onsets share the error of HSE06's gap. In our tests on 27 semiconductors to which it gave under 1 eV, HSE06 missed the measured gap by 0.2 eV on average.", "The remaining notes are on the crystal's structure and ground state.", "In r²SCAN+rVV10, a gap as narrow as this crystal's is often half the real one, or less."]}, "run_times": {"this_property": ["HSE06 single point (10 atoms, 4×4×4 k-mesh): 15 s on 16 vCPUs (Intel Xeon).", "HSE06 single point with band energies (10 atoms, 4×4×4 k-mesh, bands at 2 k-points): 22 s on 16 vCPUs (Intel Xeon).", "r²SCAN+rVV10 single point with independent-particle optics (10 atoms, 5×5×5 k-mesh, 127 bands, k·p interpolation between the k-points): 31 s on 4 vCPUs (Intel Xeon).", "r²SCAN+rVV10 single point with independent-particle optics (10 atoms, 5×5×5 k-mesh, 1 k-point for the optics, 44 empty bands): 10 s on 4 vCPUs (AMD EPYC).", "Together these used 13 vCPU-minutes."]}}